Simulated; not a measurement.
{"formula": "BiCu7O12", "space_group": "Im-3", "property": "magnetic ground state among collinear orders", "method": {"name": "r²SCAN", "program": "dft", "known_error": "On insulators without a U in our tests, it told rightly whether a magnet has a net moment or is an antiferromagnet in 124 of 135, missed measured ordered moments by 0.4 μB on average, and gave an order to 9 of 22 that really have none. Its competing phases and elements may have used one too. Put on one zero, their energies agreed within 0.13 meV per atom in nine of ten, but about one magnetic run in fifty ended in another state."}, "notes": ["The moments are spins alone, and a site's is that within a sphere whose radius is about 0.4 of its atom's shortest bond.", "A label such as Cu2 counts that element's sites, in the structure's order.", "The values with spin–orbit coupling rest on a further run, with no atom moved and the spins started along c. All the others leave it out.", "r²SCAN binds monovalent Cu in oxides too weakly against divalent Cu and the metal, by about 0.1 eV for each Cu atom in our test against measurement. So it makes Cu₂O unstable against CuO and Cu, though the real one is stable."], "caution": "Some of these results are doubtful; see the notes after them.", "values": {"magnetic_order": "antiferromagnetic", "kind_of_order_is_decided_in_this_method": true, "net_moment_μB_per_formula_unit": 0.0, "site_moments_μB": {"Cu2": [0.76, -0.76]}, "with_spin_orbit": {"sizes_of_spin_moments_μB": {"Cu": {"from": 0.0, "to": 0.76}}}, "without_it_on_the_same_k_points": {"sizes_of_spin_moments_μB": {"Cu": {"from": 0.0, "to": 0.76}}}, "list_of_orders": [{"order": "the ground state's order (spins opposed in all of the Cu2–Cu2 pairs at 3.63 Å)", "energy_meV_per_magnetic_atom": -108}, {"order": "spins opposed in 2/3 of the Cu2–Cu2 pairs at 3.63 Å", "energy_meV_per_magnetic_atom": -42}, {"order": "spins opposed in half of the Cu2–Cu2 pairs at 3.63 Å (0.4 to 0.7 μB on Cu)", "energy_meV_per_magnetic_atom": -31}, {"order": "no moments", "energy_meV_per_magnetic_atom": 0}]}, "structure": {"cell": {"a": 7.272}, "sites": [["Bi", "2a", 0, 0, 0], ["Cu", "6b", 0, 0.5, 0.5], ["Cu", "8c", 0.25, 0.25, 0.25], ["O", "24g", 0, 0.1716, 0.3122]], "relaxed_in": "r²SCAN", "starting_structure": "a calculated one from the Alexandria database"}, "ground_state": {"method": "r²SCAN", "program": "dft", "energy_above_hull_meV_per_atom": 29}, "notes_on_the_results": {"notes": ["By their coarse meshes of k-points, the list's energies can be several meV off.", "Spins are opposed in all of the Cu2–Cu2 pairs at 3.64 Å and in none at 5.14 Å. The spins form alternating (111) layers, 2.1 Å apart.", "This is the lowest state found from ten collinear starts. The list's distances and energies, per magnetic atom, are from rougher runs with fewer k-points, on the structure relaxed from parallel spins. With the two compared states relaxed and with the full k-points, this state lies 104 meV per magnetic atom below the state without moments. In the list, the states at −42, −31 and 0 are metals. The atoms that count as magnetic here are 4/7 of the Cu.", "The ground state's band edges weren't searched for again with spin–orbit coupling, so its gap with that may be too wide.", "Without a U, the gap in r²SCAN of a compound with moments on an open d shell can be several times too narrow."]}}